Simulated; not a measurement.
{"formula": "YHfRu2", "space_group": "P4/mmm", "property": "surface energy and work function", "of": {"face": "(0 0 1)", "termination": "half a plane of Y, with Ru at 1.81 Å beneath it as cut"}, "method": {"name": "r²SCAN on a slab", "program": "dft", "known_error": "In our r²SCAN tests, work functions were 0.2 eV too low on average and up to 0.7 (37 faces of 16 crystals), and five elements' mean surface energies within 21% of measurement; compounds' are untested."}, "notes": ["The surface stress is rough: in our test on one face of a metal, it went from 0.8 to 1.9 N/m with the mesh and the thickness.", "The cut leaves half of one plane on each side, and a face that ends in a whole plane can have very different values.", "The cut breaks 37.0 Y–Ru (2.95 Å), 18.5 Y–Y (3.29 Å) and 9.2 Y–Hf (3.35 Å) bonds per nm², for the two new faces together.", "The slab is bare and stoichiometric. A learned potential (PET-OMat) chose its cut and starting positions, from which r²SCAN relaxed it. A reconstruction may have been missed, and no other thickness was tried.", "The values leave out spin–orbit coupling."], "caution": "The crystal's structure or ground state is in some doubt; see the notes after the results.", "values": {"surface_energy_J_per_m2": 2.06, "work_function_eV": 2.53, "tensile_surface_stress_averaged_over_directions_N_per_m": 3.6, "outer_atoms_move_out_from_slab_middle_A": {"Y": -0.26}}, "structure": {"cell": {"a": 3.288, "c": 6.701}, "sites": [["Y", "1a", 0, 0, 0], ["Hf", "1b", 0, 0, 0.5], ["Ru", "2h", 0.5, 0.5, 0.2706]], "relaxed_in": "r²SCAN", "starting_structure": "a calculated one from the Alexandria database", "slab": {"atoms": 16, "thickness_A": 13.4, "surface_cell": {"a": 4.65, "b": 4.65, "gamma": 90.0}}}, "ground_state": {"method": "r²SCAN", "program": "dft", "energy_above_hull_meV_per_atom": 6, "magnetic_order": "none"}, "notes_on_the_results": {"notes": ["Another cut of this face gives 2.17 J/m², as the mean of its two sides.", "The remaining notes are on the crystal's structure and ground state.", "Learned potentials relaxed some other structures of this formula and put them higher, and DFT didn't calculate them, so one may still be lower."]}, "run_times": {"this_property": ["The learned potential PET-OMat, first guess at the structure, which DFT may not use (4 atoms): 11 s on 4 vCPUs (AMD EPYC).", "The learned potential PET-OMat, screening and relaxations of candidate slabs, 3 runs (at most 112 atoms): from 16 s (1 face) to 2.2 min (14 faces) on 16 vCPUs (AMD EPYC), summing to 3.2 min.", "r²SCAN relaxation in a fixed cell, 5 runs (cell with vacuum): from 14 s (16 atoms, 64 k-points, 4 steps) to 91 s (40 atoms, 33 k-points, 7 steps) on 16 vCPUs, summing to 3.9 min.", "r²SCAN relaxation in a fixed cell (8 atoms, 121 k-points, cell with vacuum, 4 steps): 55 s on 4 vCPUs (Intel Xeon).", "r²SCAN single point, 4 runs (cell with vacuum): from 31 s (20 atoms, 153 k-points) to 93 s (40 atoms, 85 k-points) on 16 vCPUs (AMD EPYC), summing to 3.1 min.", "r²SCAN single point, 7 runs: from 42 s (4 atoms, 2,890 k-points) to 2.3 min (8 atoms, 1,700 k-points) on 4 vCPUs (Intel Xeon), summing to 10 min.", "Together these used 3.5 vCPU-hours.", "These runs were for 6 cuts of its faces together."]}}